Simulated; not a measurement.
{"formula": "Cs3KAu2As2", "space_group": "Pm", "property": "effective masses", "method": {"name": "r²SCAN+rVV10 without spin–orbit coupling or phonons, as the bare bands' conductivity masses, averaged over each edge's carriers at 300 K", "program": "The DFT code and BoltzTraP2 26.3.1", "known_error": "In our tests against HSE06 with spin–orbit coupling, r²SCAN's mean masses were 8% off for the electrons of 12 semiconductors and 13% off for the holes of nine, which were mostly too light."}, "notes": ["A carrier's mass is the harmonic mean over directions.", "The distance to the next band is the least at one k-point, among the states within 0.1 eV of the edge.", "Spin–orbit coupling on its heavy atoms can change the masses markedly.", "Coordinates of k are in the reciprocal axes of the conventional cell."], "caution": "The crystal's structure or ground state is in some doubt; see the notes after the results.", "structure": {"cell": {"a": 6.416, "b": 6.513, "c": 6.89, "beta": 108.83}, "sites": [["Cs", "1a", 0, 0, 0], ["Cs", "1a", 0.3582, 0, 0.6701], ["Cs", "1b", 0.082, 0.5, 0.3337], ["K", "1b", 0.732, 0.5, 0.6516], ["Au", "2c", 0.5403, 0.2486, 0.1758], ["As", "1a", 0.7748, 0, 0.4285], ["As", "1b", 0.3318, 0.5, 0.9102]], "relaxed_in": "r²SCAN+rVV10", "starting_structure": "a calculated one from the Open Quantum Materials Database"}, "values": {"electron_mass_mₑ": 0.41, "electron_masses_by_direction_mₑ": {"along b": 0.28, "at 6° from the normal to the bc plane": 0.46, "at 6° from c": 0.59}, "electron_density_of_states_mass_mₑ": 0.42, "effective_density_of_conduction_states_at_300_K_per_cm3": 6.7e+18, "conduction_bottom_at": "zone-boundary point k = (0, 0, 0.5)", "distance_to_the_next_conduction_band_eV": 0.69, "hole_mass_mₑ": 1.8, "hole_masses_by_direction_mₑ": {"at 9° from [10−1]": 1.2, "along b": 2.0, "at 5° from [101]": 3.5}, "hole_density_of_states_mass_mₑ": 1.9, "effective_density_of_valence_states_at_300_K_per_cm3": 6.3e+19, "valence_top_at": "Γ", "distance_to_the_next_valence_band_eV": 0.74}, "ground_state": {"method": "r²SCAN+rVV10", "program": "dft", "energy_above_hull_meV_per_atom": 14, "magnetic_order": "none"}, "notes_on_the_results": {"notes": ["The remaining notes are on the crystal's structure and ground state.", "At its size, the gap in r²SCAN+rVV10 is typically 20 to 40% too narrow, by our tests, and can be under half the real one."]}, "run_times": {"this_property": ["r²SCAN+rVV10 single point with band energies, 6 runs (8 atoms, 36 k-points): from 6 s (bands at 162 k-points) to 56 s (bands at 320 k-points) on 16 vCPUs, summing to 2.4 min.", "BoltzTraP2, band interpolation and Boltzmann transport (8 atoms, 2 bands, 724 irreducible k-points): 25 s on 4 vCPUs (Intel Xeon).", "Together these used 41 vCPU-minutes."]}}